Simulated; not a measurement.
{"formula": "La3Al2Sn4", "space_group": "C2/m", "property": "Mössbauer parameters", "of": {"nucleus": "119Sn"}, "method": {"name": "r²SCAN", "program": "dft", "known_error": "In our tests its isomer shifts missed 27 measured ones by 0.12 mm/s on average, and its splittings were typically a quarter off, and too large for tin(II)."}, "notes": ["The parameters are for atoms at rest. Velocities are for the γ ray of 23.87 keV. The splitting has the sign of eQVzz, for the excited level's tabulated quadrupole moment Q of −132 mb (Stone, IAEA, INDC(NDS)-0833, 2021). A site's number counts its element's sites in the structure's order.", "The isomer shift is against CaSnO₃ or SnO₂, from the density at the nucleus by a straight line that is fitted to the measured shifts of 27 sites. How well it ranks similar crystals hasn't been tested.", "Spin–orbit coupling is left out, which can move the gradients at and beside Sn. In our tests it moved some heavy elements' by next to nothing, and Bi's in Bi₂Se₃ by over half."], "values": {"sites": {"Sn1": {"isomer_shift_mm_per_s": 1.89, "quadrupole_splitting_mm_per_s": -0.35, "Vzz_1e21_V_per_m2": 4.24, "asymmetry": 0.16, "Vzz_axis": "at 65° to its shortest bond (to Al)"}, "Sn2": {"isomer_shift_mm_per_s": 1.97, "quadrupole_splitting_mm_per_s": 1.45, "Vzz_1e21_V_per_m2": -17.4, "asymmetry": 0.17, "Vzz_axis": "at 65° to its shortest bond (to Al)"}}, "mean_isomer_shift_mm_per_s": 1.93}, "structure": {"cell": {"a": 12.116, "b": 4.639, "c": 9.578, "beta": 112.51}, "sites": [["La", "2a", 0, 0, 0], ["La", "4i", 0.3756, 0, 0.3118], ["Al", "4i", 0.3162, 0, 0.6632], ["Sn", "4i", 0.0928, 0, 0.3953], ["Sn", "4i", 0.2915, 0, 0.9369]], "relaxed_in": "r²SCAN", "starting_structure": "a guess, made by putting other elements into a known structure and scaling its cell"}, "ground_state": {"method": "r²SCAN", "program": "dft", "energy_above_hull_meV_per_atom": 66, "magnetic_order": "none"}, "notes_on_the_results": {"notes": ["By Löwdin's projections, Sn1's valence shell holds 1.29 s and 2.90 p electrons, of which the p orbital along the axis of Vzz holds 0.96 electrons, and the two across it 0.97 each on average; Sn2's valence shell holds 1.32 s and 2.83 p electrons, of which the p orbital along the axis of Vzz holds 1.10 electrons, and the two across it 0.86 each on average. These counts move charge from anions to cations, so they compare only between sites with like neighbours, and to about 0.03 electron. In our tests such counts followed large changes of a gradient, but not always those of about 10%. In a few test crystals an s electron was worth about +3.6 mm/s of shift, and a p electron −0.4."]}, "run_times": {"this_property": ["r²SCAN single point with electric field gradients, 2 runs (9 atoms): 17 s (810 k-points) and 36 s (1,728 k-points) on 16 vCPUs (AMD EPYC).", "r²SCAN single point (9 atoms, 432 k-points): 17 s on 16 vCPUs (AMD EPYC).", "Together these used 19 vCPU-minutes."]}}